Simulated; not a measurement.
{"formula": "Na3Sr2TaO6", "space_group": "C2/m", "property": "lattice thermal conductivity", "of": {"temperature_K": 600}, "method": {"name": "the phonons' Boltzmann equation with three-phonon, four-phonon and isotope scattering, and wave-like tunnelling between branches, on forces from r²SCAN", "program": "The DFT code, phono3py 4.13 and FourPhonon 1.3, with our own scripts for the force constants", "known_error": "In our test of r²SCAN near 300 K on 7 crystals with such strongly damped phonons, it was typically a factor of 1.4 from the measured value, and mostly too low."}, "notes": ["The crystal is taken as perfectly ordered, and any mixing of its elements on one kind of site, as in a solid solution, would usually lower the conductivity, and greatly if their masses differ widely.", "The conductivity is a mean over directions, for the perfect lattice as it is at 0 K, whether or not that survives to this temperature.", "The force constants were fitted to the forces in 118 randomly displaced supercells, with Born charges found by perturbation theory with r²SCAN.", "The strongest bonds set the cubic forces' share, which says little of a loosely held atom.", "The carriers' medians are weighted by the heat that each mode carries, and that of the free path needn't be the product of the other two. These medians follow whichever modes still carry the heat, so more scattering can raise them.", "Branches are counted from the lowest at each wavevector.", "The phonons' mesh has 810 wavevectors, and a listed mode's share of the heat is that of all its equivalent wavevectors together. The modes nearest Γ also stand for the longer waves that the mesh misses, so their shares, and those of the lowest frequencies, depend on the mesh. The four-phonon rates are sampled at random, so the lifetime and share of a mode that is scattered mostly that way can be far off.", "Tunnelling between branches is in the conductivity, and is left out of the shares of the heat and of the medians.", "An element's sites are numbered in the order in which the structure lists them.", "Wavevectors q are in the reciprocal axes of the conventional cell.", "The values leave out spin–orbit coupling.", "The remaining notes are on the crystal's structure and ground state.", "In a wide-gap oxide of Ti, V, Nb, Ta, Mo or W, the gap in r²SCAN is typically 0 to 15% below the measured edge of absorption, by our tests."], "caution": "Some of these results are doubtful; see the notes after them.", "structure": {"cell": {"a": 5.977, "b": 10.498, "c": 5.799, "beta": 109.74}, "sites": [["Na", "2a", 0, 0, 0], ["Na", "4g", 0, 0.3533, 0], ["Sr", "4h", 0, 0.1683, 0.5], ["Ta", "2d", 0, 0.5, 0.5], ["O", "4i", 0.2863, 0, 0.7046], ["O", "8j", 0.2064, 0.3629, 0.7151]], "relaxed_in": "r²SCAN", "starting_structure": "a calculated one, made by putting other elements into a structure from the Materials Project or the Crystallography Open Database and relaxing it with the learned potential PET-OMat"}, "values": {"conductivity_W_per_m_K": 2.3, "conductivity_by_axis_W_per_m_K": {"a": 2.8, "b": 2.4, "c": 2.0}, "principal_conductivities_W_per_m_K": [1.8, 2.4, 2.8], "isotopically_pure_conductivity_W_per_m_K": 2.3, "conductivity_in_100_nm_grains_W_per_m_K": 1.8, "conductivity_by_axis_within_one_100_nm_grain_W_per_m_K": {"a": 2.2, "b": 1.8, "c": 1.6}, "frequency_below_which_heat_is_carried_in_100_nm_grains_cm-1": {"50%": 57, "90%": 196}, "percent_of_heat_by_the_lowest_three_branches_in_100_nm_grains": 73, "lattice_thermal_diffusivity_mm2_per_s": 0.84, "isochoric_heat_capacity_MJ_per_m3_K": 2.76, "heat_carriers": {"median_free_path_nm": 21, "median_speed_km_per_s": 3.2, "median_lifetime_ps": 6.1, "percent_of_heat_capacity_that_carries_half_the_heat": 0.37}, "frequency_below_which_heat_is_carried_cm-1": {"50%": 48, "90%": 163}, "percent_of_heat_by_frequency_cm-1": {"0 to 50": 53, "50 to 100": 29, "100 to 150": 6, "150 to 200": 5, "200 to 250": 1, "250 to 300": 0, "300 to 350": 1, "350 to 400": 2, "over 400": 4}, "percent_of_heat_by_branch": {"1": 18, "2": 37, "3": 26, "4": 2, "5": 2, "6": 1, "7 to 36": 14}, "modes_that_carry_the_most_heat": [{"branch": 3, "at": "q = (0, 1/5, 0)", "equivalent_wavevectors": 2, "frequency_cm-1": 35, "speed_km_per_s": 5.5, "lifetime_ps": 24, "percent_of_heat": 4.2}, {"branch": 3, "at": "q = (1/9, 0, 0)", "equivalent_wavevectors": 2, "frequency_cm-1": 39, "speed_km_per_s": 5.9, "lifetime_ps": 20, "percent_of_heat": 4.0}, {"branch": 2, "at": "q = (0, 1/5, 0)", "equivalent_wavevectors": 2, "frequency_cm-1": 22, "speed_km_per_s": 3.4, "lifetime_ps": 57, "percent_of_heat": 3.8}, {"branch": 2, "at": "q = (1/9, 0, −1/9)", "equivalent_wavevectors": 2, "frequency_cm-1": 26, "speed_km_per_s": 3.5, "lifetime_ps": 45, "percent_of_heat": 3.2}, {"branch": 2, "at": "q = (1/9, 1/5, 0)", "equivalent_wavevectors": 4, "frequency_cm-1": 31, "speed_km_per_s": 3.4, "lifetime_ps": 26, "percent_of_heat": 3.0}, {"branch": 3, "at": "q = (0, 1/5, 1/9)", "equivalent_wavevectors": 4, "frequency_cm-1": 42, "speed_km_per_s": 5.0, "lifetime_ps": 11, "percent_of_heat": 2.6}, {"branch": 3, "at": "q = (0, 0, 1/9)", "equivalent_wavevectors": 2, "frequency_cm-1": 32, "speed_km_per_s": 4.6, "lifetime_ps": 19, "percent_of_heat": 2.4}, {"branch": 3, "at": "q = (1/9, 1/5, −1/9)", "equivalent_wavevectors": 4, "frequency_cm-1": 56, "speed_km_per_s": 5.5, "lifetime_ps": 7.2, "percent_of_heat": 2.2}], "heat_capacity_weighted_anharmonic_linewidth_percent_of_frequency": 7.6, "cubic_forces_at_classical_thermal_displacements_percent_of_harmonic": 26, "four_phonon_percent_of_heat_carrying_phonons_scattering": 17, "tunnelling_percent_of_conductivity": 20}, "ground_state": {"method": "r²SCAN", "program": "dft", "energy_above_hull_meV_per_atom": 22, "magnetic_order": "none"}, "notes_on_the_results": {"notes": ["The direction of the lowest principal value lies 8° from the normal to a and b.", "The conductivity would be 21% higher without four-phonon scattering, and unchanged in the relaxation-time approximation.", "Our own correction for the longest sound waves, which phono3py's mesh samples poorly, gives 13% of the conductivity.", "The grains' walls are taken to scatter every phonon. The conductivity in grains includes 0.46 W/(m K) of tunnelling, which was calculated again with the walls' scattering added to the modes' widths. The values by axis within one grain include tunnelling.", "Tunnelling isn't calculated again for the mean values without four-phonon scattering and with one isotope of each element, but is held at 0.46 W/(m K).", "By the fitted force constants, the lowest optical mode at Γ is 88 cm⁻¹, with 51% of its kinetic energy on Na (51% on Na1), 24% on Sr and 22% on Ta; and the lowest mode of the waves that double the cell, at q = (0, 0, 1/2), is 50 cm⁻¹, moving the atoms mostly along b, with 42% of its kinetic energy on Ta, 38% on Sr and 18% on O (13% on O2). A mode can be low because its atoms are heavy, so these shares needn't show which atom is held most loosely.", "At 600 K its phonons are strongly damped. Heat then also shifts their frequencies, which is left out, and can change the value by a third or more.", "A separate calculation of its harmonic spectrum, by frozen waves, found no imaginary mode at its own wavevectors."]}, "run_times": {"this_property": ["Drawing of randomly displaced supercells: 3 s on 4 vCPUs (AMD EPYC).", "r²SCAN single point, 86 runs: from 16 s (36 atoms, 4 k-points) to 48 s (48 atoms, 2×2×2 k-mesh) on 4 vCPUs (Intel Xeon), summing to 45 min.", "r²SCAN single point, 36 runs (60 atoms): from 9 s (6 k-points) to 23 s (2×2×2 k-mesh) on 16 vCPUs (Intel Xeon), summing to 8.4 min.", "r²SCAN DFPT permittivity and Born charges with their ground state (12 atoms, 60 k-points, further k-points of its own for the field's response): 19 s on 4 vCPUs (Intel Xeon 6975P-C).", "phono3py and FourPhonon, phonon Boltzmann transport with three-phonon scattering and randomly sampled four-phonon processes, after a fit of force constants to given forces (12 atoms, 810 three-phonon q-points): 7.5 min on 16 vCPUs (Intel Xeon).", "Together these used 7.2 vCPU-hours."]}}